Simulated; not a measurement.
{"formula": "SrRuF6", "space_group": "C2", "property": "magnetic ordering temperature, exchange couplings and magnons", "method": {"name": "r²SCAN fit to collinear orders' energies, with a classical Monte Carlo", "program": "The DFT code and UppASD 6.0.2", "known_error": "On insulators in our tests, it came within a quarter of the measured ordering temperature for 8 of 17, and was mostly too high."}, "notes": ["These values belong to the calculated collinear order, which may well not be the real one, and another order would have others.", "The couplings are from the energies of collinear orders, with the relaxed crystal held. 13 runs were made, in cells of up to 64 atoms. The k-meshes have 24 to 48 points.", "The model leaves out anisotropy, which can hold a collinear order against a small gain.", "The Curie–Weiss temperature is much rougher than an ordering temperature, and can have the wrong sign where couplings compete.", "A coupling's neighbours are the number of such pairs that an atom of its first site has, on average.", "With the same couplings, quantum spins S would have mean-field and Curie–Weiss temperatures (S + 1)/S times as large as these classical ones.", "The remaining notes are on the crystal's structure and ground state.", "r²SCAN can choose the wrong magnetic order, or give one to a crystal that really has none."], "caution": "Some of these results are doubtful; see the notes after them.", "structure": {"cell": {"a": 11.411, "b": 8.529, "c": 5.687, "beta": 115.77}, "sites": [["Sr", "2a", 0, 0, 0], ["Sr", "2b", 0, 0.3861, 0.5], ["Ru", "4c", 0.2483, 0.2873, 0.2867], ["F", "4c", 0.1223, 0.2454, 0.9233], ["F", "4c", 0.1316, 0.1698, 0.3954], ["F", "4c", 0.1368, 0.8258, 0.3529], ["F", "4c", 0.1416, 0.4585, 0.2753], ["F", "4c", 0.1458, 0.9115, 0.8261], ["F", "4c", 0.1536, 0.6078, 0.7143]], "relaxed_in": "r²SCAN", "starting_structure": "a calculated one from the Alexandria database"}, "values": {"neel_temperature_K": null, "mean_field_temperature_K": null, "curie_weiss_temperature_K": -3.1, "model_keeps_the_order": false, "magnon_bandwidth_meV": null, "mean_spins_with_what_they_induce_μB": {"Ru": 2.0}, "chief_couplings": [{"pair": "Ru–Ru", "distance_Å": 4.9, "neighbours": 2, "spins": "parallel", "J_meV": -0.03}, {"pair": "Ru–Ru", "distance_Å": 5.17, "neighbours": 1, "spins": "parallel", "J_meV": -0.44}, {"pair": "Ru–Ru", "distance_Å": 5.17, "neighbours": 1, "spins": "opposed", "J_meV": -0.13}, {"pair": "Ru–Ru", "distance_Å": 5.38, "neighbours": 2, "spins": "opposed", "J_meV": -0.1}, {"pair": "Ru–Ru", "distance_Å": 5.69, "neighbours": 2, "spins": "opposed", "J_meV": 0.05}, {"pair": "Ru–Ru", "distance_Å": 7.07, "neighbours": 1, "spins": "parallel", "J_meV": -0.07}]}, "ground_state": {"method": "r²SCAN", "program": "dft", "energy_above_hull_meV_per_atom": 0, "magnetic_order": "antiferromagnetic", "kind_of_order_is_decided_in_this_method": false}, "notes_on_the_results": {"notes": ["They are fitted to E = −Σ J e·e over pairs of unit vectors, so a positive J favours parallel spins. There are 7 couplings, out to 7.1 Å, which take in those of longer bonds. Of the couplings, 1 is too small to tell from none, and taken as none. The fit has no separate term for one bond within that reach, at 7.12 Å, so its coupling is either missing or taken in by others. The fit misses the energies by 0.00 meV per spin, where those energies span 0.90 meV per spin. One of the orders lies 0.65 meV per spin below the calculated order.", "All of one atom's couplings add up to: Ru −0.31 meV. In such a sum each counts as positive where it favours this order. In the model, parallel spins lie 0.25 meV per spin above this order, with the structure held.", "Cooled in UppASD, the model ends in another collinear order, 0.65 meV per spin below this order. In that state the Ru–Ru pairs at 5.17 Å that are parallel in this order have a mean cosine of −1.00, and the Ru–Ru pairs at 5.69 Å that are opposed in this order have a mean cosine of +1.00.", "In a classical Monte Carlo (UppASD) the cooled state orders at 2.5 K, against 3.8 K in mean field. Since that state isn't the collinear order that was calculated, neither of its temperatures is given as a value.", "The remaining notes are on the crystal's structure and ground state.", "The crystal's relaxation began in space group P312 with 8 atoms in the primitive cell, and didn't keep that symmetry.", "The magnetic order is undecided, since the lowest states are too close to rank with confidence.", "The gap depends on the order: in r²SCAN and on the same k-points, another state, with a net moment of 2.0 μB per formula unit, has a gap that is 0.06 eV narrower.", "Without a U, the gap in r²SCAN of a compound with moments on an open d shell can be several times too narrow.", "The ground state leaves out spin–orbit coupling, which is strong on Ru, and can change or remove the moments, and with them the order and any gap."]}, "run_times": {"this_property": ["r²SCAN single point, 13 runs (spin-polarised): from 26 s (32 atoms, 48 k-points) to 88 s (64 atoms, 24 k-points) on 16 vCPUs, summing to 12 min.", "UppASD, classical Heisenberg Monte Carlo temperature scan with the model's ground state (4 spins and 18 couplings per cell, supercells of some thousands of spins): 23 s on 16 vCPUs (Intel Xeon).", "Together these used 3.2 vCPU-hours."]}}